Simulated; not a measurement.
{"formula": "FeNi9Cu2", "space_group": "P4/mmm", "property": "Bader charges", "method": {"name": "r²SCAN, with Bader's analysis of the density", "program": "our DFT code", "known_error": "In our tests on over 100 crystals, our DFT code's and VASP's mean charges of an element differed by 0.01 e in the median, and by about 0.3 e at most, in perchlorates, where our DFT code's match a calculation with all the electrons."}, "notes": ["Sites are numbered by element in the order of the structure's list, and are given only where an element's atoms differ by 0.05 e or more.", "A Bader charge is not an oxidation state: in a salt it's usually smaller, and in an alloy it also counts how the atoms share the space.", "Our own script averages the atoms' charges, and gives any maximum of the density on a bond between two like atoms of a non-metal or metalloid to those atoms.", "Electrons between the atoms, as in an electride, count as an atom's unless the density has a maximum there.", "The remaining notes are on the crystal's structure and ground state.", "r²SCAN puts the magnetic metals Cr, Fe and Co too low in energy beside many of their compounds, so one that has been made can seem unstable, most of all where that element is among its competing phases.", "r²SCAN can give a metal moments that are too large, or that the real one lacks, and can choose the wrong order."], "structure": {"cell": {"a": 3.506, "c": 10.489}, "sites": [["Fe", "1a", 0, 0, 0], ["Ni", "1c", 0.5, 0.5, 0], ["Ni", "2e", 0, 0.5, 0.5], ["Ni", "2h", 0.5, 0.5, 0.333], ["Ni", "4i", 0, 0.5, 0.1658], ["Cu", "2g", 0, 0, 0.3342]], "relaxed_in": "r²SCAN", "starting_structure": "a calculated one from the Alexandria database"}, "values": {"mean_charges_e": {"Fe": 0.53, "Ni": -0.07, "Cu": 0.04}, "charges_of_unlike_sites_e": {"Ni1": -0.15, "Ni2": -0.02, "Ni3": -0.02, "Ni4": -0.09}, "mean_basin_volumes_Å3": {"Fe": 9.9, "Ni": 10.9, "Cu": 10.5}}, "ground_state": {"method": "r²SCAN", "program": "our DFT code", "energy_above_hull_meV_per_atom": 36, "magnetic_order": "ferromagnetic"}, "run_times": {"this_property": ["Our DFT code, r²SCAN single point with Bader charges (12 atoms, 726 k-points, spin-polarised): 51 s on 16 vCPUs (AMD EPYC)."]}}